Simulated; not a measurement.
{"formula": "V2P3O10", "space_group": "P2_1/m", "property": "altermagnetism and spin splitting", "method": {"name": "r²SCAN+U (U = 1 eV on V)", "program": "dft", "known_error": "Its classing of a given order agreed with a second analysis for all 137 antiferromagnets in our tests, so it is as sure as the calculated order and structure."}, "notes": ["These values belong to the calculated collinear order, which may well not be the real one, and another order would have others.", "The remaining notes are on the crystal's structure and ground state.", "In our tests on oxides, the gap in r²SCAN with a U missed measured ones by 0.5 eV on average, and was about as often too wide as too narrow.", "r²SCAN+U can choose the wrong magnetic order, or give one to a crystal that really has none."], "values": {"is_altermagnet": false, "largest_spin_moment_within_a_sphere_μB": 1.86}, "structure": {"cell": {"a": 4.748, "b": 8.324, "c": 8.94, "beta": 98.43}, "sites": [["V", "4f", 0.0391, 0.0777, 0.3356], ["P", "2e", 0.3293, 0.25, 0.8136], ["P", "2e", 0.4628, 0.25, 0.1483], ["P", "2e", 0.606, 0.25, 0.5447], ["O", "2e", 0.299, 0.25, 0.4614], ["O", "2e", 0.5099, 0.25, 0.9748], ["O", "2e", 0.5917, 0.25, 0.7188], ["O", "2e", 0.7781, 0.25, 0.2277], ["O", "4f", 0.1664, 0.0981, 0.7841], ["O", "4f", 0.2334, 0.5976, 0.4876], ["O", "4f", 0.3142, 0.0972, 0.1811]], "relaxed_in": "r²SCAN+U (U = 1 eV on V)", "starting_structure": "a calculated one from the Materials Project"}, "ground_state": {"method": "r²SCAN+U", "program": "dft", "energy_above_hull_meV_per_atom": 17, "magnetic_order": "antiferromagnetic"}, "notes_on_the_results": {"notes": ["In the calculated order, spins are parallel out to 2.87 Å, and opposed in all of the V–V pairs at 3.28 Å and in none at 4.75 Å. The real crystal's pattern can be another.", "It isn't an altermagnet, since an inversion takes one spin's atoms to the other's, which makes the two spins' bands the same at every k-point. None of the orders that were searched is one."]}}